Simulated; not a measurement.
{"formula": "YbRuB4", "space_group": "Pbam", "property": "Bader charges", "method": {"name": "r²SCAN, with Bader's analysis of the density", "program": "our DFT code", "known_error": "In our tests on over 100 crystals, our DFT code's and VASP's mean charges of an element differed by 0.01 e in the median, and by about 0.3 e at most, in perchlorates, where our DFT code's match a calculation with all the electrons."}, "notes": ["Sites are numbered by element in the order of the structure's list, and are given only where an element's atoms differ by 0.05 e or more.", "A Bader charge is not an oxidation state: in a salt it's usually smaller, and in an alloy it also counts how the atoms share the space.", "Our own script averages the atoms' charges, and gives any maximum of the density on a bond between two like atoms of a non-metal or metalloid to those atoms.", "Electrons between the atoms, as in an electride, count as an atom's unless the density has a maximum there.", "The values leave out spin–orbit coupling.", "The remaining notes are on the crystal's structure and ground state.", "r²SCAN binds trivalent Yb too weakly, by about 0.6 eV for each Yb atom beyond its usual error, and divalent YbCl₂ by 0.4, in our tests against measurement. It also puts Yb's filled 4f levels too high, which narrows the gap of a compound of divalent Yb or closes it."], "caution": "The crystal's structure or ground state is in some doubt; see the notes after the results.", "structure": {"cell": {"a": 5.927, "b": 11.467, "c": 3.493}, "sites": [["Yb", "4g", 0.1292, 0.1498, 0], ["Ru", "4g", 0.1379, 0.4099, 0], ["B", "4h", 0.0245, 0.6925, 0.5], ["B", "4h", 0.1133, 0.5474, 0.5], ["B", "4h", 0.135, 0.9696, 0.5], ["B", "4h", 0.2114, 0.8142, 0.5]], "relaxed_in": "r²SCAN", "starting_structure": "a calculated one from the Open Quantum Materials Database"}, "values": {"mean_charges_e": {"Yb": 1.57, "Ru": 0.09, "B": -0.41}, "charges_of_unlike_sites_e": {"B1": -0.42, "B2": -0.44, "B3": -0.39, "B4": -0.42}, "mean_basin_volumes_Å3": {"Yb": 12.5, "Ru": 13.7, "B": 8.3}}, "ground_state": {"method": "r²SCAN", "program": "our DFT code", "energy_above_hull_meV_per_atom": 0, "magnetic_order": "antiferromagnetic"}, "notes_on_the_results": {"notes": ["The remaining notes are on the crystal's structure and ground state.", "DFT often gives a metal weak moments that the real one lacks, so this one's may not be real.", "Spin–orbit coupling takes the ground state's density of states at the Fermi level from 0.48 to 0.66 per eV per atom. So large a change may come from a sharp peak, and is then unreliable."]}, "run_times": {"this_property": ["Our DFT code, r²SCAN single point with Bader charges (48 atoms, 180 k-points, spin-polarised): 3.5 min on 16 vCPUs (AMD EPYC)."]}}